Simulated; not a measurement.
{"formula": "TmTe", "space_group": "Fm-3m", "property": "the optical frequencies, with the atoms that move in each", "method": {"name": "lattice dynamics at Γ, starting from the crystal as relaxed in PBE+U (U = 5 eV on Tm)", "program": "our DFT code", "run_in": "PBE+U", "as_run": ["Our DFT code calculated the vibrations at Γ by perturbation theory in PBE+U, for the relaxed crystal, in its magnetic order."], "in_general": "The harmonic frequencies at the zone centre of the primitive cell are calculated in the ground state's own method and magnetic order, for a metal or an insulator. They leave out the longitudinal shift, anharmonicity and the rest of the zone, so they can't show that a crystal is stable. Against 15 or more crystals' measurements, r²SCAN's and HSE06's highest frequency was typically 2 or 3% off, more if soft. Our DFT code gives the force constants, or VASP the forces on displaced atoms, from which our own scripts take them. The scripts impose the crystal's symmetry and the acoustic sum rule, and find the modes.", "caveats": ["Its ground states have the 4f electrons of Tm in the valence, without multiplets, so a moment is a spin moment alone. The real Tm²⁺ ion also has a larger orbital moment."]}, "notes": ["Our DFT code calculated the vibrations at Γ by perturbation theory in PBE+U, for the relaxed crystal, in its magnetic order."], "values": {"lowest_optical_vibration_at_Γ_in_cm⁻¹": 100, "highest_vibration_at_Γ_without_the_longitudinal_shift_in_cm⁻¹": 100}, "structure": {"cell": {"a": 6.408}, "sites": [["Tm", "4a", 0, 0, 0], ["Te", "4b", 0.5, 0.5, 0.5]], "relaxed_in": "PBE+U (U = 5 eV on Tm)", "starting_structure": "a measured one from the Crystallography Open Database"}, "notes_on_the_results": {"notes": ["Optical vibrations at Γ in cm⁻¹: 100 (×3). Its kinetic energy is 57% Te and 43% Tm. In a polar crystal these are the transverse frequencies.", "Each element's frequency in cm⁻¹, if one of its atoms moved in every primitive cell, all in step, with the other atoms held, as a root mean square over sites and directions: Tm 66 and Te 76. The root mean square of all the frequencies at Γ, with the three acoustic ones as zero, is 71 cm⁻¹."]}, "run_times": {"this_calculation": ["Our DFT code, PBE+U DFPT Γ-point phonons with their ground state (2 atoms, 7×7×7 k-mesh, spin-polarised): 7 s on 4 vCPUs (AMD EPYC)."]}}